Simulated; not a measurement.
{"material": "amorphous C₅₇N₁₉Si₁₆B₈ at 2.788 g/cm³", "nominal_atomic_percent": {"B": 8.0, "C": 57.0, "N": 19.0, "Si": 16.0}, "how_its_cells_were_made": "Learned potentials (NEPs) cooled 6 melts of about 100 atoms (starting temperature 4400 to 5100 K) at 11 to 44 K/ps, at the stated density. Of several coolings of each, the amorphous one of lowest energy was annealed by the learned potential PET-MAD. The amorphous ones were 4 from NEP89. VASP, in r²SCAN+rVV10 without spin, then relaxed each glass's atoms at 0 K. Springs hindered gas molecules from forming while it was hot. The density is an input. So fast a quench leaves far more dangling bonds than a real film has, and the composition may really crystallise or unmix.", "caution": "Some of these results are doubtful; see the notes after them.", "cell": "Number 4 of 4. One cell's values scatter about the glass's.", "atoms_in_the_cell": {"B": 8, "C": 58, "N": 20, "Si": 16}, "structure": {"method": "A learned potential's quench, last relaxed in r²SCAN+rVV10 by our DFT code.", "cubic_cell_side_angstrom": 9.658, "positions_angstrom": {"B": [[2.56, 4.58, 3.21], [5.58, 5.2, 9.55], [9.3, 1.38, 3.07], [4.36, 1.21, 4.3], [3.28, 2.41, 6.32], [5.88, 9.28, 2.98], [8.17, 8.6, 5.72], [8.04, 4.5, 0.26]], "C": [[3.89, 7.87, 6.25], [8.39, 2.52, 3.44], [4.54, 5.69, 6.02], [5.82, 2.3, 6.52], [0.26, 0.73, 5.93], [4.55, 1.53, 6.64], [3.42, 6.06, 3.16], [5.82, 8.48, 4.32], [8.17, 3.86, 6.57], [4.48, 0.37, 5.66], [8.04, 6.87, 6.6], [8.23, 2.45, 6.44], [5.72, 9.14, 5.69], [7.02, 5.08, 3.62], [9.33, 4.73, 6.57], [5.91, 7.15, 4.42], [2.58, 8.82, 3.1], [0.91, 6.82, 6.36], [0.91, 4.09, 6.36], [6.95, 4.54, 6.52], [5.32, 7.87, 6.55], [2.42, 8.1, 4.22], [4.55, 4.45, 6.53], [2.06, 0.49, 1.32], [3.35, 6.56, 5.82], [2.76, 9.05, 0.9], [0.98, 0.85, 3.63], [5.78, 3.7, 6.56], [2.14, 2.06, 5.27], [3.09, 8.18, 1.96], [6.59, 4.2, 0.27], [6.94, 5.92, 6.33], [5.3, 1.04, 3.14], [2.11, 4.68, 6.69], [7.04, 2.7, 3.19], [7.07, 1.54, 6.34], [6.02, 6.1, 3.45], [3.6, 3.54, 3.68], [3.02, 6.86, 4.36], [3.28, 3.82, 6.99], [7.05, 0.15, 5.99], [4.91, 4.07, 3.35], [2.03, 8.95, 5.39], [2.11, 6.04, 6.4], [3.39, 9.05, 5.96], [9.49, 1.99, 6.04], [0.86, 2.92, 5.51], [6.0, 1.99, 2.4], [1.43, 0.67, 5.04], [4.8, 5.46, 3.2], [9.56, 9.11, 6.5], [6.35, 3.85, 3.55], [3.37, 6.86, 1.91], [0.97, 8.21, 6.18], [1.88, 0.34, 2.73], [3.32, 2.35, 4.34], [9.31, 6.14, 6.59], [5.73, 6.57, 5.85]], "N": [[8.93, 0.68, 1.86], [8.53, 8.28, 4.17], [9.04, 3.48, 0.7], [7.05, 1.4, 0.01], [8.53, 5.84, 9.45], [9.65, 1.12, 8.96], [6.71, 8.81, 1.85], [5.13, 9.24, 9.04], [3.31, 7.21, 8.62], [1.96, 3.07, 9.62], [0.7, 8.05, 9.02], [8.43, 5.24, 3.74], [4.13, 4.87, 0.0], [9.34, 7.4, 1.95], [1.44, 5.63, 0.43], [4.49, 2.24, 9.37], [5.95, 6.52, 9.02], [2.54, 0.52, 8.26], [1.2, 4.25, 2.76], [7.8, 8.55, 8.97]], "Si": [[8.36, 8.82, 2.4], [0.17, 6.77, 0.4], [3.47, 3.53, 8.93], [9.54, 3.82, 3.86], [4.94, 7.68, 8.35], [9.26, 9.2, 8.38], [7.55, 6.88, 8.55], [5.94, 2.58, 0.56], [9.06, 6.81, 3.51], [1.61, 1.41, 9.44], [6.62, 9.41, 0.2], [0.98, 4.07, 0.97], [8.62, 1.77, 0.51], [3.08, 6.12, 0.28], [4.26, 0.9, 8.36], [2.33, 8.56, 8.9]]}}, "density": {"method": "It's an input.", "g_per_cm3": 2.79}, "pressure": {"method": "The static pressure at that density, in r²SCAN+rVV10 by our DFT code.", "known_error": "It was within 1.5 GPa of VASP's in 19 films. It depends on the quench, and isn't a prediction of a deposited film's stress.", "gpa": 7.0}, "thermal_conductivity": {"method": "Calculated by the harmonic theory of Allen and Feldman, in r²SCAN+rVV10 without spin, by our plane-wave PAW DFT code. That relaxed the cell's atoms again at its volume, to 0.003 eV/Å, and found its force constants by perturbation theory, at 500 eV and the k-point (¼, ¼, ¼). They were interpolated to 4×4×4 wavevectors. The long-ranged forces of the Born charges are left out in this cell, and the levels there are smeared by 0.05 eV. A mode's diffusivity sums its couplings to the others by the heat flux, and we gave that sum's delta function a Gaussian's standard deviation of 2.4 meV, which is four spacings of the lower half of the modes. The modes have Bose–Einstein statistics, and the structure is frozen at every temperature. Anharmonicity, the long free paths of sound waves, any electrons' heat and a film's interfaces are left out.", "known_error": "It failed its check, and can read far too low. For 17 films of silicon nitride, silicon and carbon at room temperature, it gave a median 0.7 of the measured value, and 0.4 to 1.0 for eight in ten. It told them apart no better than one constant does. Hydrogenated silicon came out at a third of the measured value, and a bulk diamond-like carbon at under a tenth. Three carbon films read 0.8 to 1.5 at room temperature, and 0.4 to 0.9 at 100 K.", "cautions": ["Some of these results are doubtful; see the notes after them."], "at_300_k_w_per_m_k": 1.74, "along_x_y_and_z_at_300_k_w_per_m_k": [2.27, 2.15, 0.816], "by_temperature_w_per_m_k": {"100 K": 0.493, "150 K": 0.869, "200 K": 1.21, "250 K": 1.5, "300 K": 1.74, "400 K": 2.1, "500 K": 2.33, "600 K": 2.48}, "notes_on_the_results": {"cautions": ["In this cell, halving or doubling the Gaussian changes the value at 100 K by 22%.", "Its response to a field was very uneven, or off by over 10% by the program's estimate, so it was run again without the field."]}}, "notes_on_the_results": {"caution": ["Some or all of this glass's cells have partly unmixed, into domains about as wide as a cell. So the values can depend on the cell's size, and needn't be a uniform glass's."], "remarks": ["2 of the 6 melts ended with crystallites or stacked layers, and are left out."]}, "run_times": ["r²SCAN+rVV10 relaxation, perturbation theory with a field and Allen–Feldman sums in our DFT code (102 atoms): 459 s on 16 vCPUs (AMD EPYC).", "r²SCAN+rVV10 relaxation, perturbation theory and Allen–Feldman sums in our DFT code (102 atoms): 292 s on 16 vCPUs (AMD EPYC)."]}